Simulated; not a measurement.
{"formula": "BaRhF6", "space_group": "R-3", "property": "relaxed structure and formation energy", "method": {"name": "r²SCAN", "program": "dft", "known_error": "On oxides and halides in our tests, it missed measured formation enthalpies by 0.07 eV per atom and volumes by 1% on average. Its competing phases and elements may have used any of our builds. Put on one zero, their energies agreed within 0.13 meV per atom in nine of ten, but about one magnetic run in fifty ended in another state."}, "notes": ["A learned potential took the relaxation's first steps, and DFT finished it. No distortion of lower symmetry was looked for, except any that an order of spins or orbitals brings, so the crystal may be unstable against one.", "The hull is built from a list of measured and predicted phases of these elements, in the same method. Most of those were relaxed by a learned potential and then loosely by DFT, which in a few left the potential's cell as it was.", "In our tests the cohesive energies of 22 transition metals missed by 0.4 eV per atom on average, and a compound carries its elements' errors in proportion.", "The formation energy is relative to bcc Ba, fcc Rh and F₂ molecules.", "The calculation leaves out spin–orbit coupling, which is strong on Rh, and can change or remove the moments, and with them the order and any gap.", "r²SCAN can choose the wrong magnetic order, or give one to a crystal that really has none."], "caution": "Some of these results are doubtful; see the notes after them.", "values": {"formation_energy_eV_per_atom": -2.695, "energy_above_hull_meV_per_atom": 64, "cohesive_energy_eV_per_atom": 4.29, "band_gap_eV": 0.33, "gap_is_direct": false, "least_direct_gap_eV": 0.53, "density_g_per_cm3": 4.63, "volume_Å3_per_atom": 15.89, "magnetic_order": "ferromagnetic", "kind_of_order_is_decided_in_this_method": false, "net_moment_μB_per_formula_unit": 1.0, "dimensions_of_bonding": 3, "is_polar": false, "nearest_neighbours_Å": {"Rh–F": 1.91, "Ba–F": 2.67}, "neighbours": {"Ba": "6 F at 2.67 Å [BaF₆ octahedron, angles 85 to 95°; 6 more F at 3.41 Å]", "Rh": "6 F at 1.91 Å [RhF₆ octahedron]", "F": "1 Rh at 1.91 Å and 1 Ba at 2.67 Å"}, "lowest_mixture_of_other_formulas": [{"formula": "BaRhF7", "space_group": "P-1", "share_of_atoms": 0.562, "formation_energy_eV_per_atom": -2.503, "structure_is_from": "our own calculations"}, {"formula": "BaRhF5", "space_group": "P2_12_12_1", "share_of_atoms": 0.438, "formation_energy_eV_per_atom": -2.91, "structure_is_by_analogy": true}], "energy_above_that_mixture_meV_per_atom": -13}, "structure": {"cell": {"a": 5.386, "c": 15.183}, "sites": [["Ba", "3a", 0, 0, 0], ["Rh", "3b", 0, 0, 0.5], ["F", "18f", 0.015, 0.4304, 0.092]], "relaxed_in": "r²SCAN", "before_relaxation": {"source": "a calculated one from the Alexandria database", "space_group": "R-3", "cell": {"a": 5.553, "c": 15.609}, "sites": [["Ba", "3a", 0, 0, 0], ["Rh", "3b", 0, 0, 0.5], ["F", "18f", 0.0253, 0.4148, 0.0934]]}}, "notes_on_the_results": {"notes": ["The lowest orders that were compared lie within 1 meV per magnetic atom of each other, so in this method the crystal would order only below about 10 K, if at all, unless other pairs of spins couple more strongly.", "Through its 6 F, Ba shares corners with 6 Rh. Through its 6 F, Rh shares corners with 6 Ba.", "The crystal lies 64 meV per atom above another structure of this formula, one built by analogy with a form of BaIrF₆, in space group R-3 too but with its atoms arranged differently. That structure has a formation energy of −2.759 eV per atom and 14.1 Å³ per atom, and is listed with 8 atoms in its primitive cell. On its own mesh of k-points, that structure's gap is 0.5 eV in r²SCAN (a full calculation may find another magnetic order, and a gap that differs by about 1 eV).", "Another structure of this formula, one from the Materials Project in space group R-3m, lies 59 meV per atom below the crystal.", "The magnetic order is undecided, since the lowest states are too close to rank with confidence.", "The gap depends on the order: in r²SCAN and on the same k-points, another state, with opposed spins and no net moment, has a gap that is 0.16 eV wider.", "The band gap is indirect, from the zone-boundary point k = (0.5, 0, 0.5) to Γ. Both edges of the gap belong to the minority spin. The least direct gap within one spin lies at the zone-boundary point k = (0.5, 0, 0.5). Here k is in the reciprocal axes of the conventional cell.", "Without a U, the gap in r²SCAN of a compound with moments on an open d shell can be several times too narrow."]}, "run_times": {"relaxation_and_ground_state": ["The learned potential PET-MAD, first guess at the structure, which DFT may not use (8 atoms): 16 s on 4 vCPUs (AMD EPYC).", "r²SCAN single point, 6 runs (8 atoms): from 8 s (81 k-points, spin-polarised) to 17 s (400 k-points, spin-polarised) on 4 vCPUs, summing to 69 s.", "r²SCAN single point, 4 runs (16 atoms, spin-polarised): from 6 s (98 k-points, light settings) to 24 s (200 k-points) on 16 vCPUs (AMD EPYC), summing to 50 s.", "r²SCAN relaxation (8 atoms, 162 k-points, spin-polarised, 6 steps): 9 s on 16 vCPUs (AMD EPYC).", "r²SCAN single point with band energies, 2 runs (8 atoms, 400 k-points, spin-polarised): 5 s (bands at 26 k-points) and 14 s (bands at 172 k-points) on 16 vCPUs (AMD EPYC).", "Together these used 26 vCPU-minutes."]}}